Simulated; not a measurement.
{"formula": "C22H24CdCl2N8O2S2", "space_group": "P-1", "property": "relaxed structure and formation energy", "method": {"name": "r²SCAN+rVV10", "program": "dft", "known_error": "On molecular and organic crystals with hydrogen in our tests, none with a Hubbard U, it put 14 formation energies 0.1 eV per atom below their measured enthalpies, and made volumes 5% too small, on average. Its competing phases and elements may have used any of our builds. Put on one zero, their energies agreed within 0.13 meV per atom in nine of ten, but about one magnetic run in fifty ended in another state."}, "notes": ["The hull is built from a list of measured and predicted phases of these elements, in the same method. Most of those were relaxed by a learned potential and then loosely by DFT, which in a few left the potential's cell as it was.", "The formation energy leaves out zero-point energy, which matters with so much hydrogen.", "The cohesive energy is relative to free atoms, and not to free molecules.", "An organic compound can lie far above the hull and still keep, since its bonds change only over high barriers.", "The groups are judged by their atoms' distances, and leave out bonds to metals.", "A label such as C1 counts that element's sites, in the structure's order.", "Our list of phases has no other structure of this formula, so none was compared.", "In a crystal of molecules, the gap in r²SCAN+rVV10 was typically 35 to 45% narrower than by G₀W₀ in our tests."], "structure": {"cell": {"a": 6.568, "b": 8.449, "c": 11.96, "alpha": 95.01, "beta": 103.93, "gamma": 104.35}, "sites": [["Cd", "1a", 0, 0, 0], ["C", "2i", 0.0199, 0.5717, 0.3101], ["C", "2i", 0.0404, 0.6007, 0.668], ["C", "2i", 0.0809, 0.8229, 0.2276], ["C", "2i", 0.2085, 1.0056, 0.3867], ["C", "2i", 0.2819, 0.9896, 0.5988], ["C", "2i", 0.2854, 0.0834, 0.508], ["C", "2i", 0.3554, 0.0668, 0.7141], ["C", "2i", 0.3646, 0.2559, 0.5348], ["C", "2i", 0.3777, 0.3505, 0.1046], ["C", "2i", 0.433, 0.2384, 0.7402], ["C", "2i", 0.437, 0.3322, 0.6501], ["O", "2i", 0.3145, 0.2149, 0.0113], ["N", "2i", 0.099, 0.697, 0.3938], ["N", "2i", 0.1171, 0.9698, 0.1953], ["N", "2i", 0.1341, 0.8386, 0.3459], ["N", "2i", 0.1974, 0.084, 0.2953], ["H", "2i", -0.0069, 0.3984, 0.4256], ["H", "2i", 0.0483, 0.3245, 0.2947], ["H", "2i", 0.2137, 0.6595, 0.7097], ["H", "2i", 0.2223, 0.8565, 0.5782], ["H", "2i", 0.2487, 0.4125, 0.0914], ["H", "2i", 0.3515, -0.0068, 0.784], ["H", "2i", 0.3697, 0.3283, 0.4646], ["H", "2i", 0.4445, 0.1771, 1.0122], ["H", "2i", 0.3951, 0.306, 0.1887], ["H", "2i", 0.5309, 0.4368, 0.1029], ["H", "2i", 0.4915, 0.2973, 0.8305], ["H", "2i", 0.5013, 0.5341, 0.33], ["S", "2i", 0.0142, 0.3823, 0.8331], ["Cl", "2i", 0.2074, 0.7905, 0.9556]], "relaxed_in": "r²SCAN+rVV10", "before_relaxation": {"source": "a measured one from the Crystallography Open Database", "space_group": "P-1", "cell": {"a": 6.758, "b": 8.614, "c": 12.102, "alpha": 95.59, "beta": 104.04, "gamma": 102.5}, "sites": [["Cd", "1a", 0, 0, 0], ["C", "2i", 0.0103, 0.5756, 0.3103], ["C", "2i", 0.0456, 0.5934, 0.6674], ["C", "2i", 0.0617, 0.8198, 0.2267], ["C", "2i", 0.1962, 0.9992, 0.3833], ["C", "2i", 0.2802, 0.9882, 0.5955], ["C", "2i", 0.2815, 0.0772, 0.5049], ["C", "2i", 0.3625, 0.0656, 0.7094], ["C", "2i", 0.3662, 0.2428, 0.5295], ["C", "2i", 0.3701, 0.3467, 0.1099], ["C", "2i", 0.4446, 0.2307, 0.7333], ["C", "2i", 0.446, 0.3187, 0.6438], ["O", "2i", 0.3105, 0.2073, 0.0242], ["N", "2i", 0.0906, 0.6974, 0.3933], ["N", "2i", 0.0945, 0.9611, 0.1929], ["N", "2i", 0.1205, 0.8362, 0.3439], ["N", "2i", 0.1805, 0.0753, 0.2933], ["H", "2i", 0.0025, 0.4046, 0.4138], ["H", "2i", 0.0203, 0.3415, 0.2915], ["H", "2i", 0.1957, 0.6351, 0.6931], ["H", "2i", 0.2244, 0.8773, 0.5797], ["H", "2i", 0.251, 0.3914, 0.1077], ["H", "2i", 0.3622, 0.0061, 0.7696], ["H", "2i", 0.3696, 0.3028, 0.4698], ["H", "2i", 0.3961, 0.1971, 0.9755], ["H", "2i", 0.4179, 0.3176, 0.1846], ["H", "2i", 0.4814, 0.425, 0.0953], ["H", "2i", 0.4988, 0.2822, 0.8093], ["H", "2i", 0.4994, 0.5702, 0.34], ["S", "2i", 0.0325, 0.3821, 0.8324], ["Cl", "2i", 0.2104, 0.7957, 0.9594]]}}, "values": {"formation_energy_eV_per_atom": -0.111, "energy_above_hull_meV_per_atom": 272, "cohesive_energy_eV_per_atom": 4.7, "band_gap_eV": 3.43, "gap_is_direct": false, "least_direct_gap_eV": 3.45, "density_g_per_cm3": 1.83, "volume_Å3_per_atom": 10.11, "magnetic_order": "none", "covalent_groups_of_non_metals_per_formula_unit": {"C10H8N4S": 2, "CH4O": 2}, "dimensions_of_bonding": 0, "is_polar": false, "nearest_neighbours_Å": {"O–H": 0.98, "C–H": 1.08, "C–N": 1.3, "C–C": 1.39, "C–S": 1.72, "H–Cl": 2.17, "Cd–N": 2.33}, "neighbours": {"Cd": "2 N at 2.33 Å, 2 O at 2.36 Å and 2 Cl at 2.58 Å [CdN₂O₂Cl₂ octahedron, angles 87 to 93°]", "C1": "1 N at 1.30 Å, 1 C at 1.48 Å (N–C–C 122°) and 1 S at 1.76 Å", "C2": "3 H at 1.09 Å and 1 C at 1.48 Å", "C3": "2 N at 1.31 and 1.36 Å (110° apart) and 1 S at 1.72 Å", "C4": "2 N at 1.32 and 1.38 Å and 1 C at 1.45 Å", "C5, C7, C8, C10 and C11": "1 H at 1.08 to 1.09 Å and 2 C at 1.39 to 1.40 Å (C–C–C 120 to 121°)", "C6": "3 C (2 at 1.40 and 1 at 1.45 Å)", "C9": "3 H at 1.09 Å and 1 O at 1.43 Å", "O": "1 H at 0.98 Å, 1 C at 1.43 Å and 1 Cd at 2.36 Å (C–O–Cd 117°)", "N1 and N4": "1 C at 1.30 to 1.32 Å and 1 N at 1.36 to 1.37 Å (C–N–N 109°)", "N2": "1 C at 1.31 Å, 1 N at 1.37 Å (C–N–N 107°) and 1 Cd at 2.33 Å", "N3": "2 C at 1.36 and 1.38 Å and 1 N at 1.36 Å", "H1, H2, H3, H4, H5, H6, H7, H9, H10, H11 and H12": "1 C at 1.08 to 1.09 Å", "H8": "1 O at 0.98 Å, facing 1 Cl at 2.17 Å (O–H···Cl 154°)", "S": "2 C at 1.72 and 1.76 Å (87° apart)", "Cl": "1 H at 2.17 Å (bonded to another atom) and 1 Cd at 2.58 Å"}, "lowest_mixture_of_other_formulas": [{"formula": "C", "share_of_atoms": 0.328}, {"formula": "NH4Cl", "space_group": "P-43m", "share_of_atoms": 0.197, "formation_energy_eV_per_atom": -0.706, "structure_is_from": "the Materials Project"}, {"formula": "(NH4)2S", "space_group": "Fm-3m", "share_of_atoms": 0.18, "formation_energy_eV_per_atom": -0.377, "structure_is_from": "OQMD"}, {"formula": "NH4CH2O2N", "space_group": "Ibam", "share_of_atoms": 0.18, "formation_energy_eV_per_atom": -0.731, "structure_is_from": "the Materials Project"}, {"formula": "C3H6N6", "space_group": "P2_1/c", "share_of_atoms": 0.082, "formation_energy_eV_per_atom": -0.23}, {"formula": "CdS", "space_group": "P6_3mc", "share_of_atoms": 0.033, "formation_energy_eV_per_atom": -0.786, "structure_is_from": "the Materials Project"}], "energy_above_that_mixture_meV_per_atom": 272}, "measured": ["Measured at 291 K: a = 6.758 Å, b = 8.614 Å, c = 12.102 Å, α = 95.59°, β = 104.04° and γ = 102.50° (Acta Crystallographica E, 2007; COD 2215315). The relaxed volume is 6.4% smaller. In the measured cell, the relaxed fractional coordinates put every atom but H within 0.19 Å of its measured place, and every H within 0.55 Å. A measured place of H is often rough, above all where it was found with X-rays, which hardly see H and put it too near the atom that it is bonded to."], "notes_on_the_results": {"notes": ["DFT reaches this structure both by itself and after a learned potential has taken the relaxation's first steps. No distortion of lower symmetry was looked for, except any that an order of spins or orbitals brings, so the crystal may be unstable against one.", "Its volume ends 6% smaller than in the measured structure from which it began. The calculation leaves out thermal and zero-point expansion.", "The strongest bonds, judged by their lengths, form separate CdC₂₂O₂N₈H₂₄S₂Cl₂ groups, and the shortest contact between those is H–Cl at 2.17 Å. Between atoms other than H it is O–Cl at 3.08 Å.", "The formation energy is relative to hcp Cd, graphite, O₂ molecules, N₂ molecules, H₂ molecules, orthorhombic S₈ and Cl₂ molecules.", "No moments survive from a start with parallel spins.", "The band gap is indirect, from the zone-boundary point k = (0, 0, 0.5) to the zone-boundary point k = (0, 0.5, −0.5). The least direct gap lies at a point near k = (0.01, −0.52, 0.18). Here k is in the reciprocal axes of the conventional cell."]}, "run_times": {"relaxation_and_ground_state": ["The learned potential PET-MAD, first guess at the structure, which DFT may not use (61 atoms): 73 s on 4 vCPUs (AMD EPYC).", "r²SCAN+rVV10 single point, 2 runs (61 atoms, 18 k-points, spin-polarised): 14 to 17 s each on 16 vCPUs (AMD EPYC).", "r²SCAN+rVV10 relaxation, 4 runs (61 atoms): from 26 s (12 k-points, 9 steps) to 1.8 min (18 k-points, 17 steps) on 16 vCPUs, summing to 3.2 min.", "r²SCAN+rVV10 single point with band energies, 2 runs (61 atoms, 18 k-points): 25 s (bands at 82 k-points) and 32 s (bands at 110 k-points) on 16 vCPUs (AMD EPYC).", "Together these used 80 vCPU-minutes."]}}